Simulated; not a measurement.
{"material": "amorphous SiO₂/largely crystalline HfO₂ with an oxide layer of 50% Al and 50% Lu", "family": "dipole layers between amorphous silica and largely crystalline hafnia", "design": {"dopant": "Al", "codopant": "Lu", "share": 50}, "added_cations_1e14_per_cm2": {"Al": 3.63, "Lu": 3.63}, "method": "Learned potentials made this structure. NEP89 quenched the two films, and PET-MAD relaxed them, and then, with every mass set to 25 u, melted the middle of the stack at 5000 K, held it at 3200 K for 4.5 ps, cooled it to 1400 K in 9 ps and then to 100 K, and relaxed it. r²SCAN at 500 eV (PAW, Γ point, dipole correction) then relaxed it for up to 12 steps, towards 0.12 eV/Å. Atoms tagged 0 stayed where the potentials put them, and those tagged 2 moved as one body. The undoped stacks' and crystalline oxides' values were calculated beforehand in the DFT code, with the same PAW files. A threshold shift is the vacuum step of a blank, which is the same stack with a layer of HfO₂, less this stack's.", "check_against_measurements": "This method missed its check: for six elements, differences between mean shifts were 0.32 V off, where 0.25 was allowed and predicting no change gives 0.44. That supports a large change's direction, and not its size. The other quantities are unchecked. Measured with Al alone, in other stacks: +40 mV for each 10¹⁴/cm² (Suarez-Segovia et al., IEEE Electron Device Letters), and +0.12 V for 0.56 nm of its oxide (Zheng et al., IEEE Transactions on Electron Devices, 2022). No measured shift was compared for Lu.", "limits": "There is no silicon channel, gate metal or fixed charge, and the layer was put at the interface by hand. The potentials have no explicit long-range electrostatics. PET-MAD's energies favour large dipoles more than r²SCAN's do, so it probably exaggerates differences between layers. The slab's free faces can set its gap. The melt's height is fixed by an assumed volume for each oxide, which the added thickness mostly repeats.", "note": "This is one small glass. Its step scatters from glass to glass by 0.6 to 1.2 V, depending on the layer, so only the mean of many is a prediction. A state's shares are as the DFT code divides it among the atoms, and another division would give other shares.", "zero_of_the_shifts": "The blank only adds HfO₂ to HfO₂, which should shift nothing, yet its vacuum step lies 0.26 ± 0.05 V from that of the stack with no layer, for an unknown cause. So the zero of these shifts is unsure by about that much, and those from the blank were mostly more negative than the measured ones. This layer's mean shift is negative from the blank and positive from the stack with no layer, so the calculation doesn't show which way it moves a threshold.", "threshold_shift_of_all_cells_V": {"mean": -0.135, "standard_error": 0.084, "cells": 128, "mean_from_the_stack_with_no_layer": 0.13}, "r2SCAN": {"vacuum_step_hafnia_less_silica_eV": -1.188, "slab_gap_eV": 4.223, "highest_filled_state_shares": {"O": 0.94, "Si": 0.0, "Hf": 0.06, "Lu": 0.0, "Al": 0.0}, "lowest_empty_state_shares": {"O": 0.39, "Si": 0.0, "Hf": 0.61, "Lu": 0.0, "Al": 0.0}, "threshold_shift_V": -0.431, "largest_force_left_eV_per_angstrom": 0.078, "dopants": {"Al": {"effective_coordination_number": 4.36, "oxygen_bond_angstrom": 1.811, "share_of_its_oxygens_on_Si": 0.4, "share_of_its_oxygens_on_Hf": 0.6}, "Lu": {"effective_coordination_number": 4.7, "oxygen_bond_angstrom": 2.168, "share_of_its_oxygens_on_Si": 0.69, "share_of_its_oxygens_on_Hf": 0.44}}, "Si_O_Si_bridges": 39, "oxygens_on_one_Si": 18, "O_O_bonds": 0}, "structure_from_the_learned_potentials": {"cell_angstrom": [10.5, 10.5, 29.0], "elements": "O O O O O O Si Si O Si Si O Si Si O O O Si O O O O O Si O Si O O O O O O Si O O Si Si Si O Si O O O O Si O O O Si O O Si Si Si O Si O O O Si O Si O O O Si O O O Si O O O Hf O Hf O O Hf O O O O O Hf Hf O O O O O O Hf O Hf O O O O Hf O O O O O O Hf Hf Hf Hf O O Hf O O O Hf Hf O O O Hf O O O Hf Hf Hf O Hf O O O Hf Hf O O Hf O O O O O Hf O Lu O O O O Lu Al Al O Lu O O O Al O O Al Lu O", "tags": "01001011010111000000111110000110010111011001010100001110001000111111111121122112221212221211211211112221111212112222212221212222212112111211211111111111111111111111", "positions_angstrom": [[6.141, 8.973, 7.49], [4.475, 5.864, 14.033], [9.391, 1.949, 9.25], [10.166, 5.298, 6.444], [1.052, 7.819, 10.111], [6.963, 2.756, 8.602], [8.346, 3.217, 9.387], [0.879, 10.116, 13.376], [1.742, 6.793, 5.672], [4.78, 8.835, 10.588], [8.683, 5.002, 7.05], [8.682, 0.14, 11.262], [7.221, 4.447, 11.945], [5.018, 8.111, 16.095], [5.403, 3.307, 6.644], [3.148, 7.397, 7.848], [1.824, 9.548, 8.173], [3.17, 6.574, 6.444], [3.683, 3.306, 8.622], [4.172, 9.455, 9.239], [6.249, 9.363, 10.93], [6.466, 4.259, 16.298], [10.402, 6.305, 11.977], [3.255, 3.25, 10.209], [4.691, 7.221, 10.453], [0.199, 6.823, 6.194], [8.494, 9.266, 6.766], [4.538, 7.1, 5.716], [6.724, 8.22, 5.194], [1.727, 3.291, 10.626], [2.597, 4.215, 13.312], [7.877, 6.436, 6.828], [0.592, 8.653, 8.76], [10.033, 0.396, 13.899], [10.077, 9.801, 9.243], [9.019, 0.401, 9.713], [1.066, 7.394, 11.682], [7.364, 9.948, 11.992], [7.638, 0.006, 9.004], [9.702, 5.595, 13.277], [6.011, 6.871, 15.789], [3.407, 5.007, 6.696], [8.854, 4.558, 8.623], [2.479, 6.777, 12.24], [5.357, 8.448, 6.133], [8.158, 1.157, 15.723], [4.016, 9.436, 6.475], [9.056, 9.002, 15.475], [8.147, 7.855, 5.984], [7.968, 3.675, 6.364], [6.979, 1.038, 6.657], [7.304, 10.127, 7.478], [3.407, 0.597, 12.006], [5.11, 5.679, 10.14], [7.785, 8.688, 12.867], [4.506, 4.257, 7.611], [0.11, 7.644, 7.596], [5.345, 5.358, 8.524], [8.079, 5.431, 12.963], [3.329, 9.028, 7.923], [9.567, 7.525, 5.216], [6.842, 2.643, 6.992], [8.177, 3.52, 10.977], [1.639, 9.726, 14.754], [3.759, 9.555, 11.681], [9.306, 0.1, 15.385], [4.063, 4.588, 10.748], [5.548, 9.291, 15.115], [6.494, 5.464, 10.932], [2.96, 5.779, 13.483], [0.674, 8.72, 12.59], [1.766, 0.644, 12.391], [10.329, 3.617, 23.804], [1.75, 1.078, 16.29], [3.558, 0.19, 16.4], [10.328, 10.307, 22.278], [5.078, 9.189, 21.991], [6.751, 5.32, 20.105], [5.012, 6.73, 19.754], [5.077, 6.467, 21.792], [5.078, 3.937, 21.982], [6.826, 3.618, 23.801], [2.188, 2.606, 17.492], [8.578, 9.192, 21.985], [5.099, 1.504, 19.674], [6.828, 5.056, 22.272], [10.33, 6.423, 23.743], [10.326, 1.174, 23.755], [5.406, 3.168, 18.478], [1.577, 9.187, 21.986], [10.208, 5.396, 20.07], [3.35, 5.325, 20.126], [1.577, 7.715, 23.375], [3.314, 2.57, 19.858], [3.471, 4.11, 18.32], [8.579, 3.942, 21.989], [1.9, 6.194, 14.701], [10.368, 0.268, 16.656], [8.293, 5.774, 18.135], [3.173, 9.176, 17.993], [5.086, 1.216, 21.794], [8.578, 6.47, 21.789], [3.325, 8.863, 23.806], [3.898, 10.421, 19.584], [3.222, 7.783, 19.468], [1.611, 2.196, 14.728], [6.775, 9.559, 18.654], [1.578, 2.468, 23.38], [8.528, 6.894, 19.739], [5.077, 7.716, 23.378], [1.65, 5.247, 18.125], [7.947, 3.227, 18.211], [10.33, 5.054, 22.272], [3.328, 6.421, 23.747], [1.582, 6.464, 21.789], [10.326, 8.865, 23.802], [3.328, 10.302, 22.277], [10.416, 9.478, 18.533], [6.827, 6.424, 23.746], [6.828, 8.866, 23.804], [8.579, 1.222, 21.794], [1.534, 1.584, 19.698], [1.58, 3.935, 21.985], [8.535, 8.83, 18.274], [3.329, 3.615, 23.802], [3.329, 5.053, 22.272], [8.577, 7.72, 23.374], [5.079, 2.47, 23.376], [3.33, 1.173, 23.747], [6.857, 2.297, 16.729], [1.574, 1.215, 21.797], [1.258, 8.169, 17.64], [10.382, 7.851, 19.777], [6.828, 10.308, 22.279], [9.748, 4.161, 18.313], [0.036, 0.06, 20.146], [6.706, 0.214, 20.21], [8.578, 2.469, 23.381], [5.61, 1.823, 15.149], [1.711, 0.103, 18.267], [6.832, 1.175, 23.754], [3.424, 7.958, 16.241], [4.184, 0.985, 13.402], [1.504, 6.535, 19.601], [6.744, 0.654, 12.833], [0.923, 7.81, 15.497], [9.693, 6.634, 14.537], [5.113, 5.653, 18.127], [3.683, 4.457, 16.311], [0.113, 2.76, 19.408], [7.77, 7.608, 14.538], [6.707, 4.653, 18.294], [5.115, 5.243, 15.625], [6.25, 3.513, 12.809], [1.162, 2.918, 12.617], [3.778, 1.797, 10.969], [10.27, 3.98, 16.514], [6.683, 7.917, 19.887], [5.829, 1.966, 13.388], [10.327, 4.168, 13.567], [6.055, 0.773, 17.821], [4.684, 0.319, 15.064], [1.609, 4.185, 15.592], [5.251, 8.572, 17.708]]}, "structure_after_r2SCAN": {"cell_angstrom": [10.5, 10.5, 29.0], "elements": "O O O O O O Si Si O Si Si O Si Si O O O Si O O O O O Si O Si O O O O O O Si O O Si Si Si O Si O O O O Si O O O Si O O Si Si Si O Si O O O Si O Si O O O Si O O O Si O O O Hf O Hf O O Hf O O O O O Hf Hf O O O O O O Hf O Hf O O O O Hf O O O O O O Hf Hf Hf Hf O O Hf O O O Hf Hf O O O Hf O O O Hf Hf Hf O Hf O O O Hf Hf O O Hf O O O O O Hf O Lu O O O O Lu Al Al O Lu O O O Al O O Al Lu O", "tags": "01001011010111000000111110000110010111011001010100001110001000111111111121122112221212221211211211112221111212112222212221212222212112111211211111111111111111111111", "positions_angstrom": [[6.141, 8.973, 7.49], [4.523, 5.948, 13.829], [9.391, 1.949, 9.25], [10.166, 5.298, 6.444], [1.057, 7.843, 10.094], [6.963, 2.756, 8.602], [8.349, 3.219, 9.384], [0.888, 10.213, 13.307], [1.742, 6.793, 5.672], [4.798, 8.862, 10.589], [8.683, 5.002, 7.05], [8.696, 0.196, 11.252], [7.258, 4.535, 11.893], [5.007, 8.287, 16.0], [5.403, 3.307, 6.644], [3.148, 7.397, 7.848], [1.824, 9.548, 8.173], [3.17, 6.574, 6.444], [3.683, 3.306, 8.622], [4.172, 9.455, 9.239], [6.273, 9.378, 10.917], [6.51, 4.483, 16.121], [10.406, 6.376, 11.952], [3.28, 3.292, 10.201], [4.713, 7.25, 10.45], [0.199, 6.823, 6.194], [8.494, 9.266, 6.766], [4.538, 7.1, 5.716], [6.724, 8.22, 5.194], [1.743, 3.342, 10.572], [2.573, 4.318, 13.192], [7.877, 6.436, 6.828], [0.592, 8.653, 8.76], [10.047, 0.529, 13.783], [10.077, 9.801, 9.243], [9.023, 0.404, 9.698], [1.07, 7.456, 11.658], [7.36, 10.03, 11.965], [7.638, 0.006, 9.004], [9.706, 5.697, 13.262], [5.961, 7.04, 15.644], [3.407, 5.007, 6.696], [8.854, 4.558, 8.623], [2.508, 6.857, 12.115], [5.357, 8.448, 6.133], [8.145, 1.318, 15.565], [4.016, 9.436, 6.475], [9.138, 9.176, 15.429], [8.147, 7.855, 5.984], [7.968, 3.675, 6.364], [6.979, 1.038, 6.657], [7.304, 10.127, 7.478], [3.419, 0.653, 11.97], [5.135, 5.716, 10.125], [7.814, 8.818, 12.89], [4.506, 4.257, 7.611], [0.11, 7.644, 7.596], [5.345, 5.358, 8.524], [8.1, 5.511, 12.923], [3.329, 9.028, 7.923], [9.567, 7.525, 5.216], [6.842, 2.643, 6.992], [8.214, 3.558, 10.97], [1.642, 9.9, 14.704], [3.79, 9.61, 11.677], [9.325, 0.28, 15.279], [4.102, 4.619, 10.741], [5.6, 9.491, 15.092], [6.559, 5.532, 10.847], [2.993, 5.866, 13.345], [0.7, 8.773, 12.597], [1.769, 0.699, 12.293], [10.341, 3.931, 23.608], [1.772, 1.262, 16.166], [3.582, 0.391, 16.32], [10.339, 10.621, 22.082], [5.09, 9.503, 21.795], [6.766, 5.598, 19.905], [5.026, 6.998, 19.552], [5.089, 6.781, 21.596], [5.09, 4.251, 21.786], [6.838, 3.932, 23.605], [2.173, 2.833, 17.33], [8.589, 9.506, 21.789], [5.111, 1.772, 19.488], [6.839, 5.37, 22.076], [10.342, 6.737, 23.547], [10.337, 1.488, 23.559], [5.423, 3.417, 18.287], [1.588, 9.501, 21.79], [10.22, 5.691, 19.859], [3.36, 5.598, 19.931], [1.589, 8.029, 23.179], [3.326, 2.836, 19.667], [3.478, 4.359, 18.148], [8.59, 4.256, 21.793], [1.969, 6.333, 14.567], [10.364, 0.545, 16.543], [8.281, 6.058, 17.936], [3.173, 9.41, 17.888], [5.097, 1.53, 21.598], [8.589, 6.783, 21.593], [3.336, 9.177, 23.609], [3.92, 10.681, 19.43], [3.228, 8.054, 19.366], [1.604, 2.335, 14.596], [6.76, 9.807, 18.51], [1.589, 2.782, 23.184], [8.526, 7.182, 19.549], [5.089, 8.03, 23.182], [1.695, 5.537, 17.902], [7.947, 3.464, 18.066], [10.342, 5.368, 22.076], [3.34, 6.734, 23.551], [1.594, 6.778, 21.593], [10.338, 9.178, 23.606], [3.339, 10.615, 22.081], [10.41, 9.736, 18.393], [6.839, 6.738, 23.55], [6.84, 9.179, 23.608], [8.59, 1.536, 21.598], [1.536, 1.866, 19.509], [1.591, 4.249, 21.789], [8.521, 9.102, 18.136], [3.341, 3.928, 23.606], [3.34, 5.367, 22.076], [8.589, 8.033, 23.178], [5.091, 2.784, 23.18], [3.342, 1.486, 23.55], [6.885, 2.524, 16.57], [1.586, 1.529, 21.601], [1.282, 8.387, 17.554], [10.376, 8.138, 19.634], [6.84, 10.621, 22.083], [9.716, 4.422, 18.162], [0.011, 0.374, 19.958], [6.728, 0.505, 20.023], [8.59, 2.783, 23.185], [5.611, 2.031, 15.028], [1.717, 0.324, 18.138], [6.844, 1.489, 23.558], [3.41, 8.163, 16.115], [4.164, 1.078, 13.366], [1.51, 6.814, 19.389], [6.701, 0.766, 12.728], [1.014, 7.94, 15.411], [9.734, 6.759, 14.499], [5.117, 5.889, 17.946], [3.712, 4.624, 16.135], [0.136, 3.06, 19.251], [7.826, 7.754, 14.565], [6.707, 4.905, 18.101], [5.133, 5.393, 15.429], [6.239, 3.632, 12.726], [1.108, 3.0, 12.542], [3.813, 1.85, 10.944], [10.249, 4.221, 16.378], [6.692, 8.194, 19.759], [5.79, 2.088, 13.264], [10.345, 4.28, 13.571], [6.048, 1.002, 17.64], [4.733, 0.507, 15.024], [1.6, 4.338, 15.46], [5.24, 8.725, 17.621]]}, "run_times": ["melt and quench of 2 cells with the learned potential PET-MAD, 64 runs (164 atoms): 1,995 to 9,779 s each on 4 vCPUs (AMD EPYC, Intel Xeon).", "r²SCAN relaxation, 128 runs (164 atoms): 112 to 1,323 s each on 16 vCPUs (AMD EPYC, Intel Xeon).", "HSE06 single point, 4 runs (164 atoms): 465 to 847 s each on 16 vCPUs (AMD EPYC, Intel Xeon)."]}